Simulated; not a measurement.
{"formula": "BiSbTe3", "space_group": "P2/m", "property": "a dopant's or impurity's charge states, levels and formation energy", "of": {"defect": "Cl on Te's site", "site": ["Te", "1e", 0.5, 0.5, 0]}, "series": ["Guests on Te's site in BiSbTe3 (P2/m)", "Cl on Te's site in different crystals"], "results": {"r²SCAN+rVV10": {"method": {"name": "r²SCAN+rVV10 supercell at one k-point, searched from several starting structures in PBEsol, corrected for its size, and set against HSE06's band edges, with the energies of the states that are stable or nearly so from a larger supercell of 100 atoms at four k-points", "program": "VASP 6.6.1 for the supercells and the alignment of the band edges, and our DFT code for the host's permittivities, gap in HSE06 and competing phases, with our own scripts for the search, the relaxations and the size correction", "known_error": "As it's run here, 16 levels of single donors were 0.12 eV from measured ones on average, or 39% of their mean depth. It gave no value for 4 more, which may be the harder ones. For impurities of all sorts it missed our pass mark in Ge, since it lacked over a fifth of the levels and it often mistook the change from one guest to another: 29 levels were 24% of the gap off on average, and mostly too high. The tests of the method as it's run here weren't blind: the calculation, and our rules for which values count, were refined after results on those cases had been seen, though nothing was fitted to them. With earlier builds and no larger supercell, a blind test missed our pass mark on 20 donors, whose depths were 0.15 eV from measured ones on average (75% of the mean depth). Formation energies were checked only for 8 interstitial 3d metals in Si, and were 0.43 eV (16%) from measured ones on average, and mostly too low.", "formation_energies": "They are VASP's, all lowered by 0.04 eV, which is our DFT code's difference from it on single points at a charge of +1, each with its own elements. That is because VASP's PAW files here are lighter."}, "values": {"host_band_gap_in_HSE06_eV": 0.6, "stable_charges": [1, 0], "further_charges_may_be_stable": true, "transition_levels": [{"charges": "+1/0", "rests_on": "a hydrogen-like model with r²SCAN's band mass", "above_valence_band_eV": 0.6, "below_conduction_band_eV": 0.0, "kind": "shallow donor"}], "formation_energy_with_fermi_level_at_valence_band_top_eV": {"+1": 0.04, "0": 0.64}, "formation_energy_with_fermi_level_in_mid_gap_eV": 0.34, "growth_for_these_energies": {"favours_the_defect": "most", "chemical_potentials_from_elements_at_0_K_eV": {"Cl": -1.58, "Te": -0.22}, "in_equilibrium_with": ["elemental Sb", "solid Sb₂Te₃ from the Materials Project", "solid Bi₂Te₃ from the Materials Project", "solid BiTeCl from the Materials Project"]}}, "bader_charges": {"method": "Bader's partition of r²SCAN+rVV10's density in our DFT code, on VASP's structures and spins, in units of e. They are usually much smaller than formal charges.", "by_the_cell's_charge": {"+1": {"guest": -0.71, "atom_that_it_replaces": -0.61, "nearest_neighbours": [{"element": "Bi", "count": 4, "mean_charge": 0.82, "in_the_perfect_crystal": 0.77}, {"element": "Sb", "count": 2, "mean_charge": 0.65, "in_the_perfect_crystal": 0.6}]}}}, "second_code": {"method": "Our DFT code repeated the stable states in r²SCAN+rVV10 as single points on VASP's structures and spins, with its own PAW files and its own energies of the elements. It then searched each for a lower electronic state, with the spin free and the atoms held. The structures, the band edges, any change in a larger supercell and any hydrogen-like estimate are taken from the first calculation, so those aren't checked.", "formation_energy_from_the_elements_in_mid_gap": {"VASP_eV": -0.99, "dft_eV": -1.02, "difference_as_percent": -3.6}, "search_by_charge": {"+1": "It found no state more than 0.05 eV lower."}}}, "HSE06": {"method": {"name": "HSE06 supercell at one k-point, with the atoms relaxed from where r²SCAN+rVV10 left them after a search in PBEsol, and corrected for its size, with r²SCAN+rVV10's changes of energy in a larger supercell of 100 atoms at four k-points", "program": "Our DFT code, after the semilocal runs in VASP 6.6.1, with our own scripts for the search, the relaxations and the size correction", "known_error": "As it's run here, 19 levels of single donors were 0.10 eV from measured ones on average, or 32% of their mean depth. It gave no value for 1 more, which may be the harder ones. For impurities of all sorts it missed our pass mark in Ge, since it lacked over a fifth of the levels and it often mistook the change from one guest to another: 30 levels were 24% of the gap off on average, and mostly too high. The tests of the method as it's run here weren't blind: the calculation, and our rules for which values count, were refined after results on those cases had been seen, though nothing was fitted to them. With an earlier build of VASP, no larger supercell and the atoms held, a blind test missed our pass mark on 20 donors, whose depths were 0.13 eV from measured ones on average (59% of the mean depth)."}, "values": {"host_band_gap_eV": 0.63, "stable_charges": [1, 0], "further_charges_may_be_stable": true, "transition_levels": [{"charges": "+1/0", "rests_on": "a hydrogen-like model with r²SCAN's band mass", "above_valence_band_eV": 0.63, "below_conduction_band_eV": 0.0, "kind": "shallow donor"}]}}, "DD-RSH-CAM": {"method": {"name": "DD-RSH-CAM supercell at one k-point, with the atoms relaxed from where r²SCAN+rVV10 left them after a search in PBEsol, and corrected for its size, with r²SCAN+rVV10's changes of energy in a larger supercell of 100 atoms at four k-points", "program": "Our DFT code, after the semilocal runs in VASP 6.6.1, with our own scripts for the search, the relaxations and the size correction", "known_error": "As it's run here, 20 levels of single donors were 0.15 eV from measured ones on average, or 50% of their mean depth, and mostly too deep. For impurities of all sorts it missed our pass mark in Ge, since it lacked over a fifth of the levels and it often mistook the change from one guest to another: 30 levels were 23% of the gap off on average, and mostly too high. The tests of the method as it's run here weren't blind: the calculation, and our rules for which values count, were refined after results on those cases had been seen, though nothing was fitted to them. With an earlier build of VASP, no larger supercell and the atoms held, a blind test missed our pass mark on 17 donors, whose depths were 0.19 eV from measured ones on average (79% of the mean depth)."}, "values": {"host_band_gap_eV": 0.47, "stable_charges": [1, 0], "further_charges_may_be_stable": true, "transition_levels": [{"charges": "+1/0", "rests_on": "a hydrogen-like model with r²SCAN's band mass", "above_valence_band_eV": 0.47, "below_conduction_band_eV": 0.0, "kind": "shallow donor"}]}}}, "agreement": "The functionals r²SCAN+rVV10, HSE06 and DD-RSH-CAM agree that this defect can turn positive (a donor level), and that it is stable at a charge of +1 and 0. A level counts here however deep it is, and needn't dope the crystal. Further charges may be stable in each. The one level that can be compared is (+1/0): r²SCAN+rVV10, HSE06 and DD-RSH-CAM make it shallow by the same hydrogen-like model, and differ by under 1% of the gap. These results aren't independent: the hybrids start from r²SCAN+rVV10's structures and spins, or from each other's, and try no other charge, and r²SCAN+rVV10 takes HSE06's band edges.", "formation_energy_from_the_elements_in_mid_gap": {"about": "The guest comes from its element at 0 K, and any atom that it replaces returns to its own, so no compound limits their chemical potentials. The Fermi level is in the middle of HSE06's gap, and each method has its own lowest charge there. The elements have r²SCAN's structures and magnetic orders in each method, but for weak moments and moves worth under 0.05 eV, and any change that r²SCAN found in a larger supercell is added in each. Unless it's noted otherwise, the r²SCAN and rev-vdW-DF2 values are VASP's, shifted by our DFT code's difference from it on single points in r²SCAN. The HSE06 value comes from the same code and supercells as its levels, with no dispersion forces. The rev-vdW-DF2 value comes from single points in VASP on r²SCAN's structures and spins, at each charge within 0.5 eV of the lowest in r²SCAN. HSE06's and rev-vdW-DF2's formation energies haven't been checked against measurements.", "r²SCAN+rVV10": {"program": "VASP, shifted towards our DFT code", "charge": 1, "energy_eV": -1.02}, "HSE06": {"program": "our DFT code", "charge": 1, "energy_eV": -0.78, "by_charge_with_fermi_level_at_valence_band_top_eV": {"+1": -1.1}}, "rev-vdW-DF2": {"program": "VASP, shifted towards our DFT code", "charge": 1, "energy_eV": -0.96}, "agreement": {"on_the_sign": "they agree", "spread_eV": 0.24, "spread_as_percent_of_the_mean_size": 26}}, "explaining_quantities": {"about": "These are for the first supercell, and the charges that came out stable, except those whose energy is only an estimate. Each functional relaxes from the last one's structure, and stops once it's predicted to gain under 8 meV more (16 in r²SCAN, after its first step), so distances may be a few hundredths of an Å off its own minimum, or still the last one's. One k-point can split bonds that should be equal, by as much as 6% for a soft centre in a narrow gap, and so a splitting of that size doesn't show a real distortion. A guest's move off its site may be false too. Orbitals are Kohn–Sham ones at the supercell's one k-point, which misses the band edges, and count from that functional's own valence-band top with no correction for the cell's charge, so they aren't transition levels. The nearest atoms needn't all be bonded.", "host_band_edges_on_r²SCAN+rVV10's_structure_with_the_mean_potentials_aligned": {"r²SCAN+rVV10": {"valence_band_top_eV": 0.0, "conduction_band_bottom_eV": 0.44}, "HSE06": {"valence_band_top_eV": -0.16, "conduction_band_bottom_eV": 0.44}}, "host_static_permittivity_in_r²SCAN_principal_values": [27.1, 157.0, 159.9], "r²SCAN+rVV10": {"moments_and_shares": "within VASP's atomic spheres", "nearest_atoms_of_the_replaced_atom_Å": {"Sb": [3.22, 3.22], "Bi": [3.22, 3.22, 3.24, 3.24]}, "by_charge": {"+1": {"no_atom_moved_in_this_functional": true, "nearest_atoms_Å": {"Bi": [3.19, 3.21, 3.22, 3.25], "Sb": [3.3, 3.31]}, "guest_off_its_site_Å": 0.02, "largest_move_of_a_host_atom_Å": 0.11, "the_cell's_moment_μB": 0, "highest_filled_orbital": {"eV": -0.22, "percent_on_the_guest": 0}, "lowest_empty_orbital": {"eV": 0.64, "percent_on_the_guest": 1}}}}, "HSE06": {"moments_and_shares": "Hirshfeld's and Voronoi's, in our DFT code", "nearest_atoms_of_the_replaced_atom_Å": {"Sb": [3.21, 3.21], "Bi": [3.21, 3.21, 3.23, 3.23]}, "by_charge": {"+1": {"nearest_atoms_Å": {"Bi": [3.2, 3.22, 3.22, 3.25], "Sb": [3.31, 3.32]}, "guest_off_its_site_Å": 0.02, "largest_move_of_a_host_atom_Å": 0.12, "the_cell's_moment_μB": 0, "highest_filled_orbital": {"eV": -0.21, "percent_on_the_guest": 0}, "lowest_empty_orbital": {"eV": 0.91, "percent_on_the_guest": 1}}}}, "DD-RSH-CAM": {"moments_and_shares": "Hirshfeld's and Voronoi's, in our DFT code", "nearest_atoms_of_the_replaced_atom_Å": {"Sb": [3.21, 3.22], "Bi": [3.22, 3.22, 3.24, 3.24]}, "by_charge": {"+1": {"nearest_atoms_Å": {"Bi": [3.2, 3.22, 3.22, 3.25], "Sb": [3.31, 3.32]}, "guest_off_its_site_Å": 0.02, "largest_move_of_a_host_atom_Å": 0.11, "the_cell's_moment_μB": 0, "highest_filled_orbital": {"eV": -0.24, "percent_on_the_guest": 0}, "lowest_empty_orbital": {"eV": 0.73, "percent_on_the_guest": 1}}}}}, "structure": {"host": {"relaxed_in": "r²SCAN+rVV10", "relaxed_by": "our DFT code", "cell": {"a": 7.526, "b": 4.339, "c": 10.692, "beta": 103.61}, "sites": [["Bi", "2m", 0.3967, 0, 0.1951], ["Sb", "2n", 0.1013, 0.5, 0.8084], ["Te", "1a", 0, 0, 0], ["Te", "1e", 0.5, 0.5, 0], ["Te", "2m", 0.2064, 0, 0.646], ["Te", "2n", 0.2771, 0.5, 0.3604]], "starting_structure": "an ordered model of a disordered alloy, made by putting other elements into a structure from the Materials Project or the Crystallography Open Database and relaxing it with the learned potential PET-OMat"}, "defect_in_r²SCAN+rVV10": {"supercell_vectors_Å": [[-7.526, 8.678, 0.004], [5.016, 4.339, 10.388], [2.51, 8.678, -10.393]], "the_16_nearest_atoms_from_the_guest_by_charge_Å": {"+1": [["Bi", 1.25, 2.14, -2.01], ["Bi", 1.25, -2.16, -2.01], ["Bi", -1.27, -2.14, 2.05], ["Bi", -1.27, 2.17, 2.06], ["Sb", -2.58, -0.01, -2.07], ["Sb", 2.56, 0.01, 2.09], ["Te", -0.01, -4.33, 0.01], ["Te", 3.74, 2.17, 0.04], ["Te", 3.76, -2.15, 0.01], ["Te", 0.0, 4.33, 0.03], ["Te", -3.76, -2.16, 0.0], ["Te", -3.77, 2.16, 0.02], ["Te", -1.34, -2.16, -3.69], ["Te", 1.33, 2.17, 3.72], ["Te", -1.35, 2.23, -3.68], ["Te", 1.34, -2.22, 3.72]]}}}, "notes": {"on all the methods": ["Charges from +1 to −1 were calculated, in a supercell of 50 atoms whose images lie 11.5 Å apart. There, at one mean-value k-point, away from Γ, VASP relaxed 40 defect structures with PBEsol, and then, with r²SCAN+rVV10, the best at each charge that the defect held. A relaxation stops, often at its first step in the second functional, once it is predicted to gain under 4 meV more in the first or 8 meV in the second (16 after its first step), and that gain is counted. One that runs out of steps may have up to 50 meV left. The size correction (after Kumagai and Oba) uses a static permittivity of 27 to 160 by axis. Across a direct gap of only 0.47 eV that permittivity may be too large, and so the correction too small. It may also be unconverged. Of the structures in PBEsol, 4 began from random distortions on the reported site, at a charge of +1. Where PBEsol left other forms near the best there, the lowest few were relaxed in r²SCAN+rVV10 too. That stage found no clearly lower state that is counted. Since the first supercell's size can decide between close structures, one more of them, at a charge of +1, was relaxed in r²SCAN+rVV10 in a larger one too. No clearly lower state came of that. Each of three sites of Te had its own search through the charges. The numbers here are for the site Te2, on which the defect costs least in r²SCAN+rVV10, to within 0.05 eV, at a charge of +1. Of the four sites that Te has, only three were calculated.", "At a charge of −1 the extra electrons spread widely from each of the search's usual starting structures that settled in PBEsol, whose conduction band lies too low. So four distorted starting structures were relaxed again at a k-point where that band lies 0.32 eV higher. None gave a settled structure with those electrons localised in the gap. A DX centre isn't ruled out.", "The levels on the other sites are only for information, and are from r²SCAN+rVV10's energies in the first supercell, counted from HSE06's valence-band top. On Te1 it costs 0.05 eV more in mid-gap, and has (+1/0) shallow, under 0.01 eV from the conduction-band bottom by a hydrogen-like model. On Te4 it costs 0.20 eV more in mid-gap, and has (+1/0) shallow, under 0.01 eV from the conduction-band bottom by a hydrogen-like model.", "Only the nearest neighbours are listed, so longer bonds may be left out.", "An element's sites are numbered in the order in which the structure lists them.", "Every value leaves out spin–orbit coupling, which in r²SCAN+rVV10 narrows the host's gap by 0.35 eV (78%).", "The host was relaxed with its symmetry kept. On a coarser k-mesh that both codes took, VASP's gap with the supercell's PAW files differs from our DFT code's in HSE06 by −0.069 eV (−11.4%), and in DD-RSH-CAM by −0.055 eV (−11.9%). The conduction-band bottom is set by our DFT code's gap, so depths below it from VASP's cells would change by as much against VASP's own.", "DD-RSH-CAM's share of exact exchange comes from the electronic permittivity in r²SCAN, and wasn't made self-consistent. Fitted to the screening in the random-phase approximation on r²SCAN's bands, its inverse range is 1.17 Å⁻¹.", "Spin–orbit coupling closes the host's gap in r²SCAN, or nearly does, and may invert its bands, so that gap's change may understate how far the edges move.", "The search can still miss a lower structure. In 91 settled defects of a random sample, twelve further random starting structures at each charge that they held lowered the least energy at some Fermi level by over 0.1 eV in 11, in r²SCAN's first supercell. The median of those falls was 0.4 eV (17% of the gap), and the largest 1.9 eV. Counting unstable charges too, 27 of 424 states fell by over 0.1 eV. This record's values include no such further random structures.", "To scale any error here, 0.1 eV is 17% of this crystal's gap in HSE06. The tests and other runs of ours that the methods' notes cite mostly used earlier builds of the programs."], "on r²SCAN+rVV10": ["Aligned by the mean electrostatic potential, HSE06's valence-band top lies 0.16 eV below r²SCAN+rVV10's, and its conduction-band bottom 0.01 eV above r²SCAN+rVV10's, whose gap is 0.44 eV with the supercell's settings. Unless it is said below, a deep level stays put while those edges move, so its depth changes by that edge's shift.", "With r²SCAN+rVV10, VASP also relaxed the states that are stable or nearly so in a larger supercell, of 100 atoms whose images lie 15.1 Å apart, and corrected them likewise. That changed their energies by +0.06 eV at +1. In that cell they and the perfect crystal were last relaxed with four k-points in place of one, which by itself changed their energies by up to 0.01 eV. The results include those changes, while the structures are the first cell's. Any other charge takes the change of the nearest one that was repeated. Counting from the valence-band top, the first cell alone gave (+1/0) shallow, under 0.01 eV from the conduction-band bottom by a hydrogen-like model.", "The level (+1/0) is shallow: no deeper state of its electron was found by a search that began in PBEsol, and a hydrogen-like model with a calculated band mass of 0.17 free-electron masses binds it by under 0.01 eV.", "At a charge of +1, it has 4 Bi at 3.19 to 3.25 Å and 2 Sb at 3.31 Å, where Te had 2 Sb at 3.21 Å and 4 Bi at 3.23 Å.", "These energies put the crystal 2 meV per atom above its competing phases of other formulas, which is within the functional's error, so it is taken as level with them, which narrows the chemical potentials' range or fixes them.", "Cl₂ is taken as no richer than at 1000 K and 1 bar, and all else is at 0 K.", "The chemical potentials rest on energies at 0 K in r²SCAN+rVV10, by our DFT code, of the elements, the host and any competing phases, each relaxed within its symmetry and searched for lower magnetic states in small cells. Those phases were picked from lists of known and predicted crystals by earlier calculations and learned potentials' estimates, so one may have been missed. Unmeasured cells that seem to be only the host with a little of the guest weren't counted."], "on HSE06": ["Our DFT code then relaxed the perfect cell and two of the defect's structures in HSE06, on the same lattice but without dispersion forces. The perfect cell's atoms moved by up to 0.05 Å, which gained 0.05 eV, and the defect's structures were given the same moves beforehand. The valence-band top and the gap of 0.63 eV are HSE06's by our DFT code for the crystal's own cell, whose atoms were relaxed likewise, but on a k-mesh and with its symmetry kept. That widened the gap by 0.03 eV.", "At each structure's end our DFT code searched for a lower electronic state, with the net spin free. The atoms were held in that search, so it can miss a state that is lower only once they have moved. For the states that count it found none more than 0.03 eV lower.", "With r²SCAN+rVV10, VASP also relaxed the states that are stable or nearly so in a larger supercell, of 100 atoms whose images lie 15.1 Å apart, and corrected them likewise. That changed their energies by +0.06 eV at +1. In that cell they and the perfect crystal were last relaxed with four k-points in place of one, which by itself changed their energies by up to 0.01 eV. HSE06 wasn't run in that cell, and its energies at those charges are given the same changes. Any other charge takes the change of the nearest one that was repeated.", "As the Fermi level rises through the gap, the defect's charge goes from +1 to 0. (+1/0) is shallow: no deeper state of its electron was found, and a hydrogen-like model with a calculated band mass of 0.17 free-electron masses binds it by under 0.01 eV. No negative state was found to be stable in the gap.", "Counting from the valence-band top, the study from r²SCAN+rVV10's energies, in HSE06's gap of 0.60 eV on r²SCAN's structure, has (+1/0) shallow, under 0.01 eV from the conduction-band bottom by a hydrogen-like model.", "At a charge of +1, it has 4 Bi at 3.20 to 3.25 Å and 2 Sb at 3.31 Å, where Te had 2 Sb at 3.20 Å and 4 Bi at 3.22 Å.", "In HSE06 some of the charge is in a band at a charge of 0, so that state is left out.", "The defect's own relaxation in HSE06 gained 0.01 eV at +1.", "These further numbers aren't settled. A state at a charge of 0 isn't counted, since some of the charge is in a band. If it is counted, then by HSE06's own states, at +1 and 0, (+1/0) lies 0.17 eV inside the conduction band. The energy of so spread an electron depends on the cell. At its one k-point, the perfect crystal's lowest empty level lies 0.27 eV above the conduction-band bottom, and the electron gains up to 0.08 eV by exchange with itself.", "A shallow level's depth isn't the hybrid's own, since the model takes the mass and permittivity that the study in r²SCAN used."], "on DD-RSH-CAM": ["Our DFT code then relaxed the perfect cell and two of the defect's structures in DD-RSH-CAM, on the same lattice but without dispersion forces. The perfect cell's atoms moved by up to 0.02 Å, which gained 0.00 eV, and the defect's structures were given the same moves beforehand. The valence-band top and the gap of 0.47 eV are DD-RSH-CAM's by our DFT code for the crystal's own cell, whose atoms were relaxed likewise, but on a k-mesh and with its symmetry kept. That widened the gap by 0.01 eV. DD-RSH-CAM's share of exact exchange falls from 100% at short range to 3% at long range, which is the inverse of the crystal's electronic permittivity, and is half way between at 0.4 Å.", "At each structure's end our DFT code searched for a lower electronic state, with the net spin free. The atoms were held in that search, so it can miss a state that is lower only once they have moved. For the states that count it found none more than 0.03 eV lower.", "With r²SCAN+rVV10, VASP also relaxed the states that are stable or nearly so in a larger supercell, of 100 atoms whose images lie 15.1 Å apart, and corrected them likewise. That changed their energies by +0.06 eV at +1. In that cell they and the perfect crystal were last relaxed with four k-points in place of one, which by itself changed their energies by up to 0.01 eV. DD-RSH-CAM wasn't run in that cell, and its energies at those charges are given the same changes. Any other charge takes the change of the nearest one that was repeated.", "As the Fermi level rises through the gap, the defect's charge goes from +1 to 0. (+1/0) is shallow: no deeper state of its electron was found, and a hydrogen-like model with a calculated band mass of 0.17 free-electron masses binds it by under 0.01 eV. No negative state was found to be stable in the gap.", "Counting from the valence-band top, the study from r²SCAN+rVV10's energies, in HSE06's gap of 0.6 eV, has (+1/0) shallow, under 0.01 eV from the conduction-band bottom by a hydrogen-like model.", "At a charge of +1, it has 4 Bi at 3.20 to 3.25 Å and 2 Sb at 3.32 Å, where Te had 2 Sb at 3.21 Å and 4 Bi at 3.23 Å.", "In DD-RSH-CAM some of the charge is in a band at a charge of 0, so that state is left out.", "The defect's own relaxation in DD-RSH-CAM gained 0.01 eV at +1.", "These further numbers aren't settled. A state at a charge of 0 isn't counted, since some of the charge is in a band. If it is counted, then by DD-RSH-CAM's own states, at +1 and 0, (+1/0) lies 0.17 eV inside the conduction band. The energy of so spread an electron depends on the cell. At its one k-point, the perfect crystal's lowest empty level lies 0.25 eV above the conduction-band bottom, and the electron gains up to 0.06 eV by exchange with itself.", "A shallow level's depth isn't the hybrid's own, since the model takes the mass and permittivity that the study in r²SCAN used."]}, "run_times": ["HSE06 single point, with a search for lower states, in our DFT code (50 atoms): 965 s on 8 vCPUs (Intel Xeon).", "HSE06 relaxation, with a search for lower states, in our DFT code, 3 runs (50 atoms): 405 to 1,723 s each on 8 vCPUs (AMD EPYC, Intel Xeon).", "HSE06 band edges of the host in our DFT code, 2 runs (10 atoms): 20 to 28 s each on 16 vCPUs (AMD EPYC).", "HSE06 relaxation of the host's own cell in our DFT code (10 atoms): 47 s on 8 vCPUs (AMD EPYC).", "DD-RSH-CAM single point, with a search for lower states, in our DFT code (50 atoms): 1,613 s on 8 vCPUs (Intel Xeon).", "DD-RSH-CAM relaxation, with a search for lower states, in our DFT code, 3 runs (50 atoms): 656 to 926 s each on 8 vCPUs (AMD EPYC, Intel Xeon).", "DD-RSH-CAM band edges of the host in our DFT code, 2 runs (10 atoms): 23 to 28 s each on 16 vCPUs (AMD EPYC).", "DD-RSH-CAM relaxation of the host's own cell in our DFT code (10 atoms): 58 s on 8 vCPUs (AMD EPYC).", "HSE06 single point of a reference in our DFT code, 2 runs (2 to 3 atoms): 5 to 32 s each on 8 vCPUs (AMD EPYC).", "r²SCAN+rVV10 single point, with a search for lower states, in our DFT code, 2 runs (50 atoms): 135 to 180 s each on 8 vCPUs (Intel Xeon).", "r²SCAN+rVV10 single point of a reference in our DFT code, 2 runs (2 to 3 atoms): 5 to 9 s each on 8 vCPUs (Intel Xeon)."]}